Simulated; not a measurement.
{"formula": "SrCa2Al9", "space_group": "R-3m", "property": "optical response and colour of a metal", "method": {"name": "r²SCAN", "program": "dft", "known_error": "In our tests on 21 metals, its reflectance near 633 nm missed the measured one by 4 percentage points in the median, but by 19 to 28 in copper, TiN and AuAl₂, and in an earlier test by 38 in VN."}, "notes": ["The spectrum is that of independent particles, without local fields or spin–orbit coupling. The free electrons' damping isn't calculated, but taken as 0.1 eV. The transitions between bands are smeared by 0.1 eV, and their lifetimes, which would smooth peaks and dips, are left out.", "A reflectance is a flat surface's at normal incidence, and the colour is that of its mirror reflection in daylight. They and ε are means over polarisations. The film is free-standing and has that mean ε, and the sunlight is AM1.5G. The sphere is far smaller than the wavelength, and a value for a range is a mean over photon energy. The dip is the lowest clear local minimum from 390 to 750 nm, and its place is only rough.", "The lowest plasmon is taken as the first energy at which ε₁ rises through zero with an ε₂ under 2, or under 5 if that zero is sharp. The strongest peak of energy loss can lie far higher. Over 8 eV ε₁ often grazes zero, so the plasmon can be many eV wide, and another zero could have counted. Its energy hasn't been tested against measurement."], "structure": {"cell": {"a": 5.699, "c": 26.63}, "sites": [["Sr", "3a", 0, 0, 0], ["Ca", "6c", 0, 0, 0.1424], ["Al", "3b", 0, 0, 0.5], ["Al", "6c", 0, 0, 0.3355], ["Al", "18h", 0.1634, 0.8366, 0.2506]], "relaxed_in": "r²SCAN", "starting_structure": "a calculated one from the Alexandria database"}, "values": {"unscreened_plasma_energy_of_free_electrons_eV": 4.23, "polarisation_of_plasmon_and_onset": "none, as they are those of the mean ε", "lowest_plasmon_eV": 13.37, "interband_onset_eV": null, "reflectance_percent": {"450 nm": 65, "550 nm": 65, "633 nm": 68, "650 nm": 68}, "permittivity_at_633_nm": {"ε1": -12, "ε2": 25}, "dip_in_reflectance": {"wavelength_nm": 410, "reflectance_percent": 64}, "interband_ε2": {"0.5 eV": 119, "0.75 eV": 91, "1 eV": 49, "1.25 eV": 42, "1.5 eV": 31, "2 eV": 24, "3 eV": 15, "5 eV": 3.5}, "plasmonic_quality_−ε1/ε2_at_633_nm": 0.5, "colour_CIELAB": {"L*": 85, "a*": 1, "b*": 1, "C*": 2}, "sunlight_absorbed_by_an_opaque_piece_percent": 30, "daylight_through_a_10_nm_film_percent": 18, "width_of_hyperbolic_range_eV": 0.0, "absorption_of_a_small_sphere_in_water_um2_per_um3": {"400 to 700 nm": 12, "700 to 1350 nm": 3.5}, "mean_interband_ε2_from_800_to_2500_nm": 62}, "ground_state": {"method": "r²SCAN", "program": "dft", "energy_above_hull_meV_per_atom": 22, "magnetic_order": "none"}, "notes_on_the_results": {"notes": ["With the transitions between bands, the lowest plasmon lies at 13.37 eV, where the mean ε₁ rises through zero and ε₂, with the free electrons' part, is 0.09.", "The mean ε₂ of the transitions between bands is already over 1 at 0.3 eV, the lowest energy that is looked at, so no onset is given. A clear window, in which it stays under 1 just above the plasmon, is looked for only where the plasmon lies under 5 eV.", "At 633 nm, depending on the polarisation, it reflects 66% across c and 71% along c, a contrast of 5 points.", "The absorption of a small sphere of it in water has no strong, clear peak between 0.5 and 5 eV, but rises to 92 μm² per μm³ by 5 eV. The sphere's plasmon needs ε₁ near −3.5 and a small ε₂."]}, "run_times": {"this_property": ["r²SCAN single point with independent-particle optics (12 atoms, 256 k-points, 119 bands, k·p interpolation between the k-points): 79 s on 4 vCPUs (AMD EPYC)."]}}